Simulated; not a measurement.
{"formula": "K2TcI2Cl4", "space_group": "C2/m", "property": "magnetic ground state among collinear orders", "method": {"name": "r²SCAN+rVV10", "program": "dft", "known_error": "On insulators without a U in our tests, it told rightly whether a magnet has a net moment or is an antiferromagnet in 124 of 135, missed measured ordered moments by 0.4 μB on average, and gave an order to 9 of 22 that really have none. Its competing phases and elements may have used any of our builds. Put on one zero, their energies agreed within 0.13 meV per atom in nine of ten, but about one magnetic run in fifty ended in another state."}, "notes": ["The moments are spins alone, and a site's is that within a sphere whose radius is about 0.4 of its atom's shortest bond. That holds only a third to three quarters of a 4d or 5d ion's spin.", "The values with spin–orbit coupling rest on a further run, with no atom moved and the spins started along c. All the others leave it out.", "Without a U, the gap in r²SCAN+rVV10 of a compound with moments on an open d shell can be several times too narrow.", "With spin–orbit coupling a gap in r²SCAN+rVV10 is usually too narrow, so it needn't be nearer the real one than the gap without."], "caution": "Some of these results are doubtful; see the notes after them.", "structure": {"cell": {"a": 12.446, "b": 7.162, "c": 7.478, "beta": 124.71}, "sites": [["K", "4i", 0.2526, 0, 0.7955], ["Tc", "2a", 0, 0, 0], ["I", "4i", 0.2609, 0, 0.3308], ["Cl", "8j", 0.0369, 0.233, 0.8164]], "relaxed_in": "r²SCAN+rVV10", "starting_structure": "a calculated one from the Alexandria database"}, "values": {"magnetic_order": "antiferromagnetic", "kind_of_order_is_decided_in_this_method": true, "net_moment_μB_per_formula_unit": 0.0, "site_moments_μB": {"Tc": [2.08, -2.08], "Cl": [0.05, -0.05]}, "with_spin_orbit": {"sizes_of_spin_moments_μB": {"Tc": 2.07}}, "without_it_on_the_same_k_points": {"sizes_of_spin_moments_μB": {"Tc": 2.08}}, "list_of_orders": [{"order": "the ground state's order (spins opposed in none of the Tc–Tc pairs at 7.16 Å, all at 7.18 Å, all at 7.38 Å and none at 7.48 Å)", "energy_meV_per_magnetic_atom": -9.7}, {"order": "spins opposed in all of the Tc–Tc pairs at 7.16 Å, half at 7.18 Å, half at 7.38 Å and all at 7.48 Å", "energy_meV_per_magnetic_atom": -6.8}, {"order": "spins opposed in all of the Tc–Tc pairs at 7.16 Å, half at 7.18 Å, half at 7.38 Å and none at 7.48 Å", "energy_meV_per_magnetic_atom": -6.5}, {"order": "spins opposed in none of the Tc–Tc pairs at 7.16 Å, none at 7.18 Å, all at 7.38 Å and all at 7.48 Å", "energy_meV_per_magnetic_atom": -6.4}, {"order": "parallel spins", "energy_meV_per_magnetic_atom": 0}]}, "ground_state": {"method": "r²SCAN+rVV10", "program": "dft", "energy_above_hull_meV_per_atom": 18}, "notes_on_the_results": {"notes": ["By their coarse meshes of k-points, the list's energies can be several meV off.", "Spins are parallel out to 7.16 Å, and opposed in all of the Tc–Tc pairs at 7.18 Å and in all at 7.38 Å. The spins form alternating (100) layers, 5.1 Å apart. With its spins parallel, the net moment is 3.00 μB per formula unit, which counts the spin outside the spheres too.", "This is the lowest state found from seven collinear starts. The list's distances and energies, per Tc, are from rougher runs with fewer k-points, on the structure relaxed from parallel spins. With the full k-points, and relaxed only where that promised a gain, this state lies 9.7 meV per Tc below parallel spins. Relaxing this order promised next to no gain, so its structure is the one to which the parallel start relaxed. The list leaves out further states, from −4.1 up."]}}